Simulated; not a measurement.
{"formula": "TlAgScCl6", "space_group": "C2", "property": "electric field gradients and quadrupole couplings", "method": {"name": "r²SCAN+rVV10", "program": "dft", "known_error": "In our tests on 74 crystals, none a known magnet or with a U, 83 quadrupole couplings lay typically 10% from the measured ones, but small ones can be far off, and in four salts with nearly degenerate d orbitals Fe's Mössbauer splittings were mostly 1.6 to 3 times too large."}, "notes": ["The gradients are for atoms at rest. Vzz is the tensor's principal value of largest size. A coupling is the size of eQVzz/h, for the isotope's tabulated quadrupole moment Q (Stone, IAEA, INDC(NDS)-0833, 2021). A site's number counts its element's sites in the structure's order.", "Spin–orbit coupling is left out, which can move the gradients at and beside Tl. In our tests it moved some heavy elements' by next to nothing, and Bi's in Bi₂Se₃ by over half.", "We haven't compared a gradient at Tl with measurement, so the known error doesn't cover it.", "The gradients are those of the magnetic state, whose order, uneven filling of the orbitals or slight distortion can give a site a gradient or an asymmetry that the structure's symmetry forbids. Where it makes a site's atoms differ, the largest is given. An NQR line leaves out the hyperfine field of that order, which would split it.", "The remaining notes are on the crystal's structure and ground state.", "Without a U, the gap in r²SCAN+rVV10 of a compound with moments on an open d shell can be several times too narrow.", "r²SCAN+rVV10 can choose the wrong magnetic order, or give one to a crystal that really has none."], "caution": "Some of these results are doubtful; see the notes after them.", "values": {"sites": {"Tl": {"Vzz_1e21_V_per_m2": -2.18, "asymmetry": 0.84}, "Ag": {"Vzz_1e21_V_per_m2": -8.21, "asymmetry": 0.12}, "Sc": {"Vzz_1e21_V_per_m2": -1.48, "asymmetry": 0.54, "isotope": "45Sc", "quadrupole_coupling_size_MHz": 7.85, "highest_NQR_line_MHz": 1.63}, "Cl1": {"Vzz_1e21_V_per_m2": 11.2, "asymmetry": 0.81, "Vzz_axis": "towards a neighbouring Ag", "isotope": "35Cl", "quadrupole_coupling_size_MHz": 22.1, "highest_NQR_line_MHz": 12.2}, "Cl2": {"Vzz_1e21_V_per_m2": 4.33, "asymmetry": 0.75, "Vzz_axis": "at 19° to its shortest bond (to Sc)", "isotope": "35Cl", "quadrupole_coupling_size_MHz": 8.56, "highest_NQR_line_MHz": 4.67}, "Cl3": {"Vzz_1e21_V_per_m2": -10.4, "asymmetry": 0.88, "Vzz_axis": "at 89° to its shortest bond (to Ag)", "isotope": "35Cl", "quadrupole_coupling_size_MHz": 20.5, "highest_NQR_line_MHz": 11.5}}}, "structure": {"cell": {"a": 6.924, "b": 11.032, "c": 6.635, "beta": 94.51}, "sites": [["Tl", "2a", 0, 0, 0], ["Ag", "2b", 0, 0.3217, 0.5], ["Sc", "2b", 0, 0.6652, 0.5], ["Cl", "4c", 0.1228, 0.4882, 0.7231], ["Cl", "4c", 0.1681, 0.7993, 0.7431], ["Cl", "4c", 0.2002, 0.1665, 0.6932]], "relaxed_in": "r²SCAN+rVV10", "starting_structure": "a calculated one from the Alexandria database"}, "ground_state": {"method": "r²SCAN+rVV10", "program": "dft", "energy_above_hull_meV_per_atom": 64, "magnetic_order": "antiferromagnetic"}, "notes_on_the_results": {"notes": ["By Löwdin's projections, Cl1's p orbital along the axis of Vzz holds 1.70 electrons, and the two across it 1.87 each on average; Cl2's p orbital along the axis of Vzz holds 1.76 electrons, and the two across it 1.87 each on average; Cl3's p orbital along the axis of Vzz holds 1.93 electrons, and the two across it 1.76 each on average. These counts move charge from anions to cations, so they compare only between sites with like neighbours, and to about 0.03 electron. In our tests an imbalance of under 0.2 electron followed the gradient poorly.", "Where the asymmetry is near 1, Vzz's sign and axis say little."]}, "run_times": {"this_property": ["r²SCAN+rVV10 single point with electric field gradients (18 atoms, 96 k-points, spin-polarised): 27 s on 16 vCPUs (AMD EPYC).", "r²SCAN+rVV10 single point (18 atoms, 96 k-points, spin-polarised): 33 s on 16 vCPUs (AMD EPYC).", "Together these used 16 vCPU-minutes."]}}